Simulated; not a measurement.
{"formula": "LiFeAlH6", "space_group": "P6_3", "property": "orbital make-up of the electronic states", "method": {"name": "r²SCAN, with Löwdin's projections of the states", "program": "our DFT code", "known_error": "In our tests on 61 crystals, our DFT code and VASP agreed within 0.05 eV on a centre and 1 point on a share nine times in ten, but another choice of orbitals often changes a share by 10 to 60% of itself, and typically moves a centre by 0.1 eV, or by 0.3 for an early metal's d and 0.7 for a metal's p."}, "notes": ["Our DFT code projects the states on free atoms' orbitals, made orthogonal by Löwdin's method, and our own script averages over energy, so counts and shares are approximate.", "A shell's centre is the mean energy of the middle 80% of its filled states, over all its element's atoms, and its marks are the means around their 10% and 90% points. Its count includes its share of the bonds, so a formally empty shell has one too.", "Energies are from the valence-band top, and states are counted down to −12 eV, or −17 for Al 3p. A shell may have gaps between its marks, so its centre is a mean and needn't be a level. Weight in a distant band can pull a mark far out, and the centre too.", "The shares of the highest filled and the lowest empty state are means over any states that are degenerate with them. Those within 0.3 eV can differ, since a flatter band nearby can outweigh that state.", "The rest of the states lies in shells that aren't named, such as most elements' outer s, or in no orbital, as between the atoms. Most metals' empty p shells aren't projected on, so their neighbours' counts and shares take in part of that weight.", "The remaining notes are on the crystal's structure and ground state.", "The gap in r²SCAN is typically 20 to 30% too narrow, by our tests."], "structure": {"cell": {"a": 4.234, "c": 9.007}, "sites": [["Li", "2b", "1/3", "2/3", 0], ["Fe", "2b", "1/3", "2/3", 0.2876], ["Al", "2a", 0, 0, 0.2789], ["H", "6c", 0.0274, 0.6406, 0.181], ["H", "6c", 0.0643, 0.3676, 0.399]], "relaxed_in": "r²SCAN", "starting_structure": "a calculated one from the Open Quantum Materials Database"}, "values": {"filled_shells": {"Fe 3d": {"electrons_per_atom": 7.2, "centre_eV": -0.98, "lower_mark_eV": -4.1, "upper_mark_eV": -0.1}, "Al 3p": {"electrons_per_atom": 1.8, "centre_eV": -4.55, "lower_mark_eV": -6.9, "upper_mark_eV": -2.4}, "H 1s": {"electrons_per_atom": 1.2, "centre_eV": -4.23, "lower_mark_eV": -7.5, "upper_mark_eV": -2.3}}, "shares_within_0.3_eV_of_the_valence_band_top_percent": {"Fe 3d": 90, "H 1s": 7, "Al 3p": 1, "the rest": 2}, "shares_within_0.3_eV_of_the_conduction_band_bottom_percent": {"Fe 3d": 59, "Al 3p": 30, "H 1s": 6, "the rest": 5}, "shares_of_the_highest_filled_state_percent": {"Fe 3d": 91, "H 1s": 7, "Al 3p": 1, "the rest": 1}, "shares_of_the_lowest_empty_state_percent": {"Fe 3d": 62, "Al 3p": 31, "H 1s": 3, "the rest": 4}}, "ground_state": {"method": "r²SCAN", "program": "our DFT code", "energy_above_hull_meV_per_atom": 0, "magnetic_order": "none"}, "run_times": {"this_property": ["Our DFT code, r²SCAN single point with density of states (18 atoms, 147 k-points, 1,350-point k-mesh for the density of states): 8 s on 16 vCPUs (AMD EPYC)."]}}